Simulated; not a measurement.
{"formula": "Tl2InAlF6", "space_group": "R-3", "property": "refractive index and optical absorption", "method": {"name": "r²SCAN by independent particles, moved to HSE06's gap, without excitons, local fields, phonons or spin–orbit coupling", "program": "dft", "known_error": "In our tests on 54 crystals with direct gaps over 1.2 eV, it missed the refractive index measured below the gap by 3% on average, while Abbe numbers were about a quarter too high, and absorption near the edge was often only half the measured."}, "notes": ["The onsets share the error of HSE06's gap. In our tests on ten halides of Tl or Pb, HSE06 without spin–orbit coupling missed the measured gap by 0.3 eV on average, either way.", "In our tests on five halides of Tl or Pb, HSE06's gap with the coupling was 0.4 to 1.0 eV narrower than the measured one.", "Coordinates of k are in the reciprocal axes of the conventional cell.", "The remaining notes are on the crystal's structure and ground state.", "Without spin–orbit coupling, the gap in r²SCAN of a halide of Tl or Pb is typically about 10% too narrow.", "With spin–orbit coupling a gap in r²SCAN is usually too narrow, so it needn't be nearer the real one than the gap without."], "caution": "Some of these results are doubtful; see the notes after them.", "structure": {"cell": {"a": 6.436, "c": 14.138}, "sites": [["Tl", "6c", 0, 0, 0.2533], ["In", "3a", 0, 0, 0], ["Al", "3b", 0, 0, 0.5], ["F", "18f", 0.0605, 0.2535, 0.5753]], "relaxed_in": "r²SCAN", "starting_structure": "a calculated one from the Alexandria database"}, "values": {"refractive_index_at_long_wavelengths": 1.88, "electronic_permittivity": 3.55, "refractive_index_at_589_nm": 1.95, "refractive_index_at_589_nm_by_polarisation": {"across c": 1.9, "along c": 2.05}, "birefringence_at_long_wavelengths": 0.117, "birefringence_at_589_nm": 0.155, "abbe_number": 17, "onset_of_direct_absorption_at_1_per_μm_eV": 4.04, "onset_above_band_gap_eV": 0.43, "onset_of_direct_absorption_at_10_per_μm_eV": 4.14, "direct_absorption_at_589_nm_per_μm": 0, "efficiency_of_an_ideal_solar_cell_0.5_μm_thick_by_direct_absorption_percent": 0.0}, "ground_state": {"method": "r²SCAN", "program": "dft", "energy_above_hull_meV_per_atom": 46, "magnetic_order": "none"}, "notes_on_the_results": {"notes": ["Every transition is moved up by 0.63 eV, which makes the least direct gap 4.04 eV, as in HSE06. The band gap in HSE06 is 3.61 eV, and without phonons nothing is absorbed between the two.", "The transition across r²SCAN's least direct gap, at a point near k = (0.73, −0.47, 0.49), is allowed: its Kane energy 2|p|²/m is 1.35 eV, as a mean over polarisations (0.67 across c and 2.7 along c).", "Up to 11 eV, the mean ε₂, smoothed by 0.1 eV, has 5 peaks, of which the lowest in energy and the most prominent are 5.4 at 4.8 eV, 4.7 at 5.7 eV, 3.8 at 6.4 eV and 4.0 at 8.8 eV.", "Spin–orbit coupling, which is left out, narrows the least direct gap by 0.17 eV, and may move the onsets by as much."]}, "run_times": {"this_property": ["HSE06 single point with band energies (10 atoms, 3×3×3 k-mesh, bands at 4 k-points): 19 s on 16 vCPUs (Intel Xeon).", "r²SCAN single point with independent-particle optics (10 atoms, 98 k-points, 77 bands, k·p interpolation between the k-points): 38 s on 4 vCPUs (Intel Xeon).", "r²SCAN single point with independent-particle optics (10 atoms, 98 k-points, 1 k-point for the optics, 18 empty bands): 12 s on 4 vCPUs (Intel Xeon).", "Together these used 8.4 vCPU-minutes."]}}